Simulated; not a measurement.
{"formula": "CdZnSe2", "space_group": "Pmn2_1", "property": "self-trapping of a carrier as a small polaron", "of": {"carrier": "hole"}, "method": {"name": "r²SCAN+rVV10 supercell at one k-point, searched from several distortions in PBEsol, with the carrier's self-interaction avoided by taking its energy from an orbital of the distorted, neutral cell and its forces from a run with a twentieth of it", "program": "VASP 6.6.1, with our DFT code for the permittivities", "known_error": "In 34 cases in oxides and halides, of which only three were free holes, it agreed with measurement on whether a carrier traps itself."}, "notes": ["A starting distortion around a single atom was calculated for Se, and for no other element.", "The remaining notes are on the crystal's structure and ground state.", "The gap in r²SCAN+rVV10 is typically 20 to 30% too narrow, by our tests."], "values": {"trapping_energy_eV": 0.0}, "structure": {"cell": {"a": 4.119, "b": 7.26, "c": 6.751}, "sites": [["Cd", "2a", 0, 0.0935, 0], ["Zn", "2a", 0, 0.4228, 0.4973], ["Se", "2a", 0, 0.1042, 0.6106], ["Se", "2a", 0, 0.4351, 0.1325]], "relaxed_in": "r²SCAN+rVV10", "starting_structure": "a calculated one from the Alexandria database"}, "ground_state": {"method": "r²SCAN+rVV10", "program": "our DFT code", "energy_above_hull_meV_per_atom": 17, "magnetic_order": "none"}, "notes_on_the_results": {"notes": ["The supercell has 48 atoms, and its images lie 9.9 Å apart. In that cell, at one mean-value k-point, away from Γ, VASP relaxed four starting distortions with PBEsol, in which none bound the hole, and then the likeliest of them with r²SCAN+rVV10. In r²SCAN+rVV10, at that k-point, the undistorted cell's highest filled orbital is 80% on Se, 13% on Cd and 7% on Zn, counting only what lies within spheres about the atoms.", "No self-trapped hole was found. From the likeliest starting structure it spread too far to count as localised in both functionals, even when the forces that it exerts on the atoms were artificially increased. So the trapping energy is given as 0. A large polaron, wider than the cell, isn't ruled out.", "The remaining notes are on the crystal's structure and ground state.", "Another structure of this formula, one built by analogy in space group I-42d, lies 13 meV per atom below the crystal."]}, "run_times": {"this_property": ["Our DFT code, r²SCAN single point, 2 runs (8 atoms): 6 s (54 k-points) and 13 s (180 k-points) on 4 vCPUs (AMD EPYC).", "Our DFT code, r²SCAN single point with band energies, 2 runs (8 atoms, 54 k-points): 7 s (bands at 4 k-points) and 13 s (bands at 78 k-points) on 4 vCPUs (AMD EPYC).", "Our DFT code, r²SCAN DFPT Γ-point phonons, permittivity and Born charges with their ground state (8 atoms, 128 k-points, further k-points of its own for the field's response): 2.5 min on 16 vCPUs (AMD EPYC).", "pydefect, finite-size charge corrections: 2 s on 4 vCPUs (AMD EPYC)."]}}